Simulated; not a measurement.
{"formula": "PbCo3(P2O7)2", "space_group": "P2_1/c", "property": "infrared spectrum", "method": {"name": "r²SCAN+U (U = 2.3 eV on Co), from the harmonic vibrations at Γ and the Born charges, with those charges from Berry phases, and with the electronic permittivity in HSE06", "program": "dft", "known_error": "In our tests of r²SCAN on 200 measured infrared and Raman lines of 41 crystals, half of the frequencies were within 1.6% and nine in ten within 7%, soft ones worst, but no intensity was compared with a measurement; none of those tests was on a magnet."}, "notes": ["In our tests HSE06's electronic permittivity was 5% below the measured one in MnO, and 7 to 25% below PBEsol+U's in four oxides.", "By symmetry, the optical modes are 30Ag + 30Bg, seen in Raman spectra alone; and 35Au + 34Bu, seen in infrared spectra alone.", "Only a few kinds of bond are examined in naming a mode's motion, so it may also stretch others.", "The lines are at their harmonic, transverse frequencies. Stability away from Γ wasn't calculated. Intensities are areas, averaged over directions and for a mole of the formula as it's written. A relative one has the largest as 100, and is null where symmetry forbids the line. Brackets give the direction of the field that is absorbed. Only the main shares of the kinetic energy are given.", "The values leave out spin–orbit coupling.", "The remaining notes are on the crystal's structure and ground state.", "In our tests on oxides, the gap in r²SCAN with a U missed measured ones by 0.5 eV on average, and was about as often too wide as too narrow.", "r²SCAN+U can choose the wrong magnetic order, or give one to a crystal that really has none."], "caution": "Some of these results are doubtful; see the notes after them.", "values": {"infrared_active_lines": 69, "strongest_line_cm-1": 987, "its_intensity_km_per_mol": 1671, "total_intensity_km_per_mol": 16113, "highest_polar_longitudinal_frequency_cm-1": 1218, "lines": [{"frequency_cm-1": 42, "symmetry": "Bu (⊥ b)", "relative_intensity": 2, "raman_active": false, "kinetic_energy": "Pb 90%"}, {"frequency_cm-1": 45, "symmetry": "Au (∥ b)", "relative_intensity": 0, "raman_active": false, "kinetic_energy": "Pb 90%"}, {"frequency_cm-1": 57, "symmetry": "Bu (⊥ b)", "relative_intensity": 3, "raman_active": false, "kinetic_energy": "Pb 75%"}, {"frequency_cm-1": 59, "symmetry": "Au (∥ b)", "relative_intensity": 4, "raman_active": false, "kinetic_energy": "Pb 73%"}, {"frequency_cm-1": 74, "symmetry": "Au (∥ b)", "relative_intensity": 0, "raman_active": false, "kinetic_energy": "Pb 95%"}, {"frequency_cm-1": 84, "symmetry": "Bu (⊥ b)", "relative_intensity": 6, "raman_active": false, "kinetic_energy": "Pb 63%, O 17%"}, {"frequency_cm-1": 98, "symmetry": "Ag", "relative_intensity": null, "raman_active": true, "kinetic_energy": "O 71%, P 19%"}, {"frequency_cm-1": 109, "symmetry": "Au (∥ b)", "relative_intensity": 0, "raman_active": false, "kinetic_energy": "Co 60%, O 27%"}, {"frequency_cm-1": 116, "symmetry": "Au (∥ b)", "relative_intensity": 0, "raman_active": false, "kinetic_energy": "O 46%, Co 33%, P 21%", "motion": "shifts P₂O₇ groups"}, {"frequency_cm-1": 120, "symmetry": "Bu (⊥ b)", "relative_intensity": 2, "raman_active": false, "kinetic_energy": "Co 48%, O 36%"}, {"frequency_cm-1": 128, "symmetry": "Bu (⊥ b)", "relative_intensity": 2, "raman_active": false, "kinetic_energy": "O 44%, Co 38%, P 16%"}, {"frequency_cm-1": 134, "symmetry": "Ag", "relative_intensity": null, "raman_active": true, "kinetic_energy": "O 53%, Co 33%"}, {"frequency_cm-1": 136, "symmetry": "Bg", "relative_intensity": null, "raman_active": true, "kinetic_energy": "O 49%, Co 30%, P 22%"}, {"frequency_cm-1": 137, "symmetry": "Au (∥ b)", "relative_intensity": 0, "raman_active": false, "kinetic_energy": "O 55%, P 25%, Co 15%"}, {"frequency_cm-1": 139, "symmetry": "Bg", "relative_intensity": null, "raman_active": true, "kinetic_energy": "O 42%, Co 38%, P 19%"}, {"frequency_cm-1": 140, "symmetry": "Ag", "relative_intensity": null, "raman_active": true, "kinetic_energy": "O 53%, Co 29%, P 19%"}, {"frequency_cm-1": 145, "symmetry": "Bu (⊥ b)", "relative_intensity": 1, "raman_active": false, "kinetic_energy": "O 78%", "motion": "bends P₂O₇ groups"}, {"frequency_cm-1": 151, "symmetry": "Bu (⊥ b)", "relative_intensity": 3, "raman_active": false, "kinetic_energy": "Co 65%, O 28%"}, {"frequency_cm-1": 152, "symmetry": "Au (∥ b)", "relative_intensity": 1, "raman_active": false, "kinetic_energy": "O 50%, Co 43%"}, {"frequency_cm-1": 155, "symmetry": "Bg", "relative_intensity": null, "raman_active": true, "kinetic_energy": "O 54%, P 28%, Co 18%"}, {"frequency_cm-1": 164, "symmetry": "Ag", "relative_intensity": null, "raman_active": true, "kinetic_energy": "O 48%, Co 35%, P 17%"}, {"frequency_cm-1": 172, "symmetry": "Bg", "relative_intensity": null, "raman_active": true, "kinetic_energy": "O 61%, Co 25%"}, {"frequency_cm-1": 172, "symmetry": "Bu (⊥ b)", "relative_intensity": 0, "raman_active": false, "kinetic_energy": "O 58%, Co 29%"}, {"frequency_cm-1": 174, "symmetry": "Au (∥ b)", "relative_intensity": 2, "raman_active": false, "kinetic_energy": "Co 45%, O 44%"}, {"frequency_cm-1": 176, "symmetry": "Ag", "relative_intensity": null, "raman_active": true, "kinetic_energy": "Co 52%, O 30%, P 18%"}, {"frequency_cm-1": 183, "symmetry": "Bg", "relative_intensity": null, "raman_active": true, "kinetic_energy": "O 81%"}, {"frequency_cm-1": 185, "symmetry": "Au (∥ b)", "relative_intensity": 1, "raman_active": false, "kinetic_energy": "O 53%, Co 37%"}, {"frequency_cm-1": 190, "symmetry": "Bg", "relative_intensity": null, "raman_active": true, "kinetic_energy": "Co 81%, O 17%"}, {"frequency_cm-1": 193, "symmetry": "Bu (⊥ b)", "relative_intensity": 0, "raman_active": false, "kinetic_energy": "Co 54%, O 37%"}, {"frequency_cm-1": 194, "symmetry": "Ag", "relative_intensity": null, "raman_active": true, "kinetic_energy": "O 69%, Co 16%, P 16%", "motion": "turns P₂O₇ groups"}, {"frequency_cm-1": 194, "symmetry": "Au (∥ b)", "relative_intensity": 10, "raman_active": false, "kinetic_energy": "Co 50%, O 38%"}, {"frequency_cm-1": 205, "symmetry": "Ag", "relative_intensity": null, "raman_active": true, "kinetic_energy": "O 51%, Co 41%"}, {"frequency_cm-1": 207, "symmetry": "Au (∥ b)", "relative_intensity": 0, "raman_active": false, "kinetic_energy": "O 54%, Co 40%"}, {"frequency_cm-1": 208, "symmetry": "Bu (⊥ b)", "relative_intensity": 7, "raman_active": false, "kinetic_energy": "Co 60%, O 28%"}, {"frequency_cm-1": 210, "symmetry": "Au (∥ b)", "relative_intensity": 1, "raman_active": false, "kinetic_energy": "O 45%, Co 41%"}, {"frequency_cm-1": 216, "symmetry": "Bg", "relative_intensity": null, "raman_active": true, "kinetic_energy": "O 62%, Co 28%"}, {"frequency_cm-1": 220, "symmetry": "Au (∥ b)", "relative_intensity": 3, "raman_active": false, "kinetic_energy": "O 70%, Co 27%", "motion": "bends P₂O₇ groups"}, {"frequency_cm-1": 225, "symmetry": "Ag", "relative_intensity": null, "raman_active": true, "kinetic_energy": "O 73%", "motion": "turns P₂O₇ groups"}, {"frequency_cm-1": 226, "symmetry": "Bg", "relative_intensity": null, "raman_active": true, "kinetic_energy": "O 68%, Co 20%"}, {"frequency_cm-1": 229, "symmetry": "Bu (⊥ b)", "relative_intensity": 1, "raman_active": false, "kinetic_energy": "O 69%, Co 24%"}, {"frequency_cm-1": 235, "symmetry": "Au (∥ b)", "relative_intensity": 3, "raman_active": false, "kinetic_energy": "O 72%, Co 22%"}, {"frequency_cm-1": 238, "symmetry": "Bu (⊥ b)", "relative_intensity": 6, "raman_active": false, "kinetic_energy": "O 82%"}, {"frequency_cm-1": 242, "symmetry": "Bg", "relative_intensity": null, "raman_active": true, "kinetic_energy": "O 83%", "motion": "bends P₂O₇ groups"}, {"frequency_cm-1": 242, "symmetry": "Ag", "relative_intensity": null, "raman_active": true, "kinetic_energy": "O 73%"}, {"frequency_cm-1": 245, "symmetry": "Bg", "relative_intensity": null, "raman_active": true, "kinetic_energy": "O 72%, Co 15%"}, {"frequency_cm-1": 250, "symmetry": "Ag", "relative_intensity": null, "raman_active": true, "kinetic_energy": "O 58%, Co 23%, P 20%", "motion": "stretches Co–O"}, {"frequency_cm-1": 253, "symmetry": "Bu (⊥ b)", "relative_intensity": 21, "raman_active": false, "kinetic_energy": "Co 63%, O 31%"}, {"frequency_cm-1": 255, "symmetry": "Au (∥ b)", "relative_intensity": 1, "raman_active": false, "kinetic_energy": "Co 61%, O 35%"}, {"frequency_cm-1": 260, "symmetry": "Bu (⊥ b)", "relative_intensity": 44, "raman_active": false, "kinetic_energy": "Co 48%, O 47%"}, {"frequency_cm-1": 261, "symmetry": "Bg", "relative_intensity": null, "raman_active": true, "kinetic_energy": "O 69%, P 28%", "motion": "shifts P₂O₇ groups"}, {"frequency_cm-1": 262, "symmetry": "Ag", "relative_intensity": null, "raman_active": true, "kinetic_energy": "O 74%, Co 19%", "motion": "bends P₂O₇ groups"}, {"frequency_cm-1": 266, "symmetry": "Bu (⊥ b)", "relative_intensity": 2, "raman_active": false, "kinetic_energy": "O 68%, Co 19%"}, {"frequency_cm-1": 278, "symmetry": "Bu (⊥ b)", "relative_intensity": 7, "raman_active": false, "kinetic_energy": "O 64%, Co 26%", "motion": "stretches Co–O"}, {"frequency_cm-1": 281, "symmetry": "Bg", "relative_intensity": null, "raman_active": true, "kinetic_energy": "O 81%", "motion": "bends P₂O₇ groups"}, {"frequency_cm-1": 281, "symmetry": "Au (∥ b)", "relative_intensity": 0, "raman_active": false, "kinetic_energy": "Co 45%, O 45%"}, {"frequency_cm-1": 292, "symmetry": "Ag", "relative_intensity": null, "raman_active": true, "kinetic_energy": "O 81%", "motion": "bends P₂O₇ groups"}, {"frequency_cm-1": 293, "symmetry": "Au (∥ b)", "relative_intensity": 7, "raman_active": false, "kinetic_energy": "O 81%", "motion": "bends P₂O₇ groups"}, {"frequency_cm-1": 354, "symmetry": "Au (∥ b)", "relative_intensity": 0, "raman_active": false, "kinetic_energy": "O 88%", "motion": "bends P₂O₇ groups"}, {"frequency_cm-1": 356, "symmetry": "Ag", "relative_intensity": null, "raman_active": true, "kinetic_energy": "O 89%", "motion": "bends P₂O₇ groups"}, {"frequency_cm-1": 361, "symmetry": "Bg", "relative_intensity": null, "raman_active": true, "kinetic_energy": "O 86%", "motion": "bends P₂O₇ groups"}, {"frequency_cm-1": 367, "symmetry": "Ag", "relative_intensity": null, "raman_active": true, "kinetic_energy": "O 94%", "motion": "bends P₂O₇ groups"}, {"frequency_cm-1": 373, "symmetry": "Bu (⊥ b)", "relative_intensity": 0, "raman_active": false, "kinetic_energy": "O 86%", "motion": "bends P₂O₇ groups"}, {"frequency_cm-1": 375, "symmetry": "Au (∥ b)", "relative_intensity": 0, "raman_active": false, "kinetic_energy": "O 84%", "motion": "bends P₂O₇ groups"}, {"frequency_cm-1": 375, "symmetry": "Ag", "relative_intensity": null, "raman_active": true, "kinetic_energy": "O 95%", "motion": "bends P₂O₇ groups"}, {"frequency_cm-1": 386, "symmetry": "Bg", "relative_intensity": null, "raman_active": true, "kinetic_energy": "O 88%", "motion": "bends P₂O₇ groups"}, {"frequency_cm-1": 394, "symmetry": "Bu (⊥ b)", "relative_intensity": 1, "raman_active": false, "kinetic_energy": "O 88%", "motion": "bends P₂O₇ groups"}, {"frequency_cm-1": 395, "symmetry": "Au (∥ b)", "relative_intensity": 0, "raman_active": false, "kinetic_energy": "O 89%", "motion": "bends P₂O₇ groups"}, {"frequency_cm-1": 402, "symmetry": "Bu (⊥ b)", "relative_intensity": 0, "raman_active": false, "kinetic_energy": "O 75%, P 17%", "motion": "bends P₂O₇ groups"}, {"frequency_cm-1": 409, "symmetry": "Bg", "relative_intensity": null, "raman_active": true, "kinetic_energy": "O 90%", "motion": "bends P₂O₇ groups"}, {"frequency_cm-1": 449, "symmetry": "Bu (⊥ b)", "relative_intensity": 7, "raman_active": false, "kinetic_energy": "O 91%", "motion": "bends P₂O₇ groups"}, {"frequency_cm-1": 450, "symmetry": "Bg", "relative_intensity": null, "raman_active": true, "kinetic_energy": "O 85%, P 15%", "motion": "bends P₂O₇ groups"}, {"frequency_cm-1": 461, "symmetry": "Ag", "relative_intensity": null, "raman_active": true, "kinetic_energy": "O 91%", "motion": "bends P₂O₇ groups"}, {"frequency_cm-1": 463, "symmetry": "Au (∥ b)", "relative_intensity": 2, "raman_active": false, "kinetic_energy": "O 89%", "motion": "bends P₂O₇ groups"}, {"frequency_cm-1": 469, "symmetry": "Bg", "relative_intensity": null, "raman_active": true, "kinetic_energy": "O 95%", "motion": "bends P₂O₇ groups"}, {"frequency_cm-1": 470, "symmetry": "Bu (⊥ b)", "relative_intensity": 5, "raman_active": false, "kinetic_energy": "O 90%", "motion": "bends P₂O₇ groups"}, {"frequency_cm-1": 484, "symmetry": "Au (∥ b)", "relative_intensity": 3, "raman_active": false, "kinetic_energy": "O 81%, P 17%", "motion": "bends P₂O₇ groups"}, {"frequency_cm-1": 485, "symmetry": "Ag", "relative_intensity": null, "raman_active": true, "kinetic_energy": "O 90%", "motion": "bends P₂O₇ groups"}, {"frequency_cm-1": 511, "symmetry": "Bg", "relative_intensity": null, "raman_active": true, "kinetic_energy": "O 75%, P 23%", "motion": "bends P₂O₇ groups"}, {"frequency_cm-1": 513, "symmetry": "Bu (⊥ b)", "relative_intensity": 5, "raman_active": false, "kinetic_energy": "O 79%, P 20%", "motion": "bends P₂O₇ groups"}, {"frequency_cm-1": 516, "symmetry": "Ag", "relative_intensity": null, "raman_active": true, "kinetic_energy": "O 76%, P 23%", "motion": "bends P₂O₇ groups"}, {"frequency_cm-1": 519, "symmetry": "Au (∥ b)", "relative_intensity": 0, "raman_active": false, "kinetic_energy": "O 77%, P 22%", "motion": "bends P₂O₇ groups"}, {"frequency_cm-1": 523, "symmetry": "Bu (⊥ b)", "relative_intensity": 4, "raman_active": false, "kinetic_energy": "O 73%, P 25%", "motion": "bends P₂O₇ groups"}, {"frequency_cm-1": 525, "symmetry": "Ag", "relative_intensity": null, "raman_active": true, "kinetic_energy": "O 70%, P 29%", "motion": "bends P₂O₇ groups"}, {"frequency_cm-1": 526, "symmetry": "Au (∥ b)", "relative_intensity": 2, "raman_active": false, "kinetic_energy": "O 75%, P 23%", "motion": "bends P₂O₇ groups"}, {"frequency_cm-1": 532, "symmetry": "Bg", "relative_intensity": null, "raman_active": true, "kinetic_energy": "O 77%, P 22%", "motion": "bends P₂O₇ groups"}, {"frequency_cm-1": 546, "symmetry": "Au (∥ b)", "relative_intensity": 37, "raman_active": false, "kinetic_energy": "O 67%, P 30%", "motion": "bends P₂O₇ groups"}, {"frequency_cm-1": 548, "symmetry": "Ag", "relative_intensity": null, "raman_active": true, "kinetic_energy": "O 70%, P 29%", "motion": "bends P₂O₇ groups"}, {"frequency_cm-1": 553, "symmetry": "Bu (⊥ b)", "relative_intensity": 27, "raman_active": false, "kinetic_energy": "O 72%, P 26%", "motion": "bends P₂O₇ groups"}, {"frequency_cm-1": 556, "symmetry": "Bg", "relative_intensity": null, "raman_active": true, "kinetic_energy": "O 64%, P 35%", "motion": "bends P₂O₇ groups"}, {"frequency_cm-1": 562, "symmetry": "Bu (⊥ b)", "relative_intensity": 48, "raman_active": false, "kinetic_energy": "O 66%, P 31%", "motion": "bends P₂O₇ groups"}, {"frequency_cm-1": 567, "symmetry": "Au (∥ b)", "relative_intensity": 8, "raman_active": false, "kinetic_energy": "O 75%, P 23%", "motion": "bends P₂O₇ groups"}, {"frequency_cm-1": 573, "symmetry": "Ag", "relative_intensity": null, "raman_active": true, "kinetic_energy": "O 76%, P 24%", "motion": "bends P₂O₇ groups"}, {"frequency_cm-1": 581, "symmetry": "Bg", "relative_intensity": null, "raman_active": true, "kinetic_energy": "O 80%, P 19%", "motion": "bends P₂O₇ groups"}, {"frequency_cm-1": 599, "symmetry": "Au (∥ b)", "relative_intensity": 7, "raman_active": false, "kinetic_energy": "O 80%, P 19%", "motion": "bends P₂O₇ groups"}, {"frequency_cm-1": 609, "symmetry": "Ag", "relative_intensity": null, "raman_active": true, "kinetic_energy": "O 78%, P 21%", "motion": "bends P₂O₇ groups"}, {"frequency_cm-1": 618, "symmetry": "Bg", "relative_intensity": null, "raman_active": true, "kinetic_energy": "O 87%", "motion": "bends P₂O₇ groups"}, {"frequency_cm-1": 619, "symmetry": "Bu (⊥ b)", "relative_intensity": 3, "raman_active": false, "kinetic_energy": "O 84%", "motion": "bends P₂O₇ groups"}, {"frequency_cm-1": 728, "symmetry": "Ag", "relative_intensity": null, "raman_active": true, "kinetic_energy": "P 52%, O 48%", "motion": "stretches P–O symmetrically"}, {"frequency_cm-1": 730, "symmetry": "Au (∥ b)", "relative_intensity": 6, "raman_active": false, "kinetic_energy": "P 52%, O 48%", "motion": "stretches P–O symmetrically"}, {"frequency_cm-1": 737, "symmetry": "Bg", "relative_intensity": null, "raman_active": true, "kinetic_energy": "P 50%, O 50%", "motion": "stretches P–O symmetrically"}, {"frequency_cm-1": 738, "symmetry": "Bu (⊥ b)", "relative_intensity": 5, "raman_active": false, "kinetic_energy": "O 50%, P 50%", "motion": "stretches P–O symmetrically"}, {"frequency_cm-1": 916, "symmetry": "Bg", "relative_intensity": null, "raman_active": true, "kinetic_energy": "O 81%, P 19%", "motion": "stretches P–O"}, {"frequency_cm-1": 917, "symmetry": "Ag", "relative_intensity": null, "raman_active": true, "kinetic_energy": "O 81%, P 19%", "motion": "stretches P–O"}, {"frequency_cm-1": 921, "symmetry": "Au (∥ b)", "relative_intensity": 57, "raman_active": false, "kinetic_energy": "O 82%, P 17%", "motion": "stretches P–O"}, {"frequency_cm-1": 926, "symmetry": "Bu (⊥ b)", "relative_intensity": 68, "raman_active": false, "kinetic_energy": "O 82%, P 18%", "motion": "stretches P–O"}, {"frequency_cm-1": 987, "symmetry": "Bu (⊥ b)", "relative_intensity": 100, "raman_active": false, "kinetic_energy": "O 72%, P 27%", "motion": "stretches P–O"}, {"frequency_cm-1": 988, "symmetry": "Au (∥ b)", "relative_intensity": 3, "raman_active": false, "kinetic_energy": "O 72%, P 28%", "motion": "stretches P–O"}, {"frequency_cm-1": 1012, "symmetry": "Bg", "relative_intensity": null, "raman_active": true, "kinetic_energy": "O 85%", "motion": "stretches P–O"}, {"frequency_cm-1": 1019, "symmetry": "Ag", "relative_intensity": null, "raman_active": true, "kinetic_energy": "O 90%", "motion": "stretches P–O antisymmetrically"}, {"frequency_cm-1": 1025, "symmetry": "Au (∥ b)", "relative_intensity": 18, "raman_active": false, "kinetic_energy": "O 94%", "motion": "stretches P–O"}, {"frequency_cm-1": 1029, "symmetry": "Bu (⊥ b)", "relative_intensity": 16, "raman_active": false, "kinetic_energy": "O 93%", "motion": "stretches P–O"}, {"frequency_cm-1": 1032, "symmetry": "Bg", "relative_intensity": null, "raman_active": true, "kinetic_energy": "O 86%", "motion": "stretches P–O"}, {"frequency_cm-1": 1038, "symmetry": "Ag", "relative_intensity": null, "raman_active": true, "kinetic_energy": "O 82%, P 18%", "motion": "stretches P–O symmetrically"}, {"frequency_cm-1": 1044, "symmetry": "Ag", "relative_intensity": null, "raman_active": true, "kinetic_energy": "O 63%, P 37%", "motion": "stretches P–O antisymmetrically"}, {"frequency_cm-1": 1051, "symmetry": "Au (∥ b)", "relative_intensity": 7, "raman_active": false, "kinetic_energy": "O 68%, P 32%", "motion": "stretches P–O"}, {"frequency_cm-1": 1053, "symmetry": "Bg", "relative_intensity": null, "raman_active": true, "kinetic_energy": "O 62%, P 37%", "motion": "stretches P–O antisymmetrically"}, {"frequency_cm-1": 1056, "symmetry": "Bu (⊥ b)", "relative_intensity": 23, "raman_active": false, "kinetic_energy": "O 66%, P 34%", "motion": "stretches P–O"}, {"frequency_cm-1": 1070, "symmetry": "Au (∥ b)", "relative_intensity": 73, "raman_active": false, "kinetic_energy": "O 59%, P 41%", "motion": "stretches P–O antisymmetrically"}, {"frequency_cm-1": 1074, "symmetry": "Bu (⊥ b)", "relative_intensity": 74, "raman_active": false, "kinetic_energy": "O 58%, P 42%", "motion": "stretches P–O antisymmetrically"}, {"frequency_cm-1": 1082, "symmetry": "Ag", "relative_intensity": null, "raman_active": true, "kinetic_energy": "O 58%, P 42%", "motion": "stretches P–O antisymmetrically"}, {"frequency_cm-1": 1098, "symmetry": "Au (∥ b)", "relative_intensity": 13, "raman_active": false, "kinetic_energy": "O 57%, P 43%", "motion": "stretches P–O antisymmetrically"}, {"frequency_cm-1": 1102, "symmetry": "Bu (⊥ b)", "relative_intensity": 65, "raman_active": false, "kinetic_energy": "O 56%, P 44%", "motion": "stretches P–O antisymmetrically"}, {"frequency_cm-1": 1114, "symmetry": "Ag", "relative_intensity": null, "raman_active": true, "kinetic_energy": "O 60%, P 40%", "motion": "stretches P–O antisymmetrically"}, {"frequency_cm-1": 1122, "symmetry": "Bg", "relative_intensity": null, "raman_active": true, "kinetic_energy": "O 55%, P 45%", "motion": "stretches P–O antisymmetrically"}, {"frequency_cm-1": 1122, "symmetry": "Ag", "relative_intensity": null, "raman_active": true, "kinetic_energy": "O 56%, P 44%", "motion": "stretches P–O antisymmetrically"}, {"frequency_cm-1": 1145, "symmetry": "Au (∥ b)", "relative_intensity": 40, "raman_active": false, "kinetic_energy": "O 56%, P 44%", "motion": "stretches P–O antisymmetrically"}, {"frequency_cm-1": 1146, "symmetry": "Bu (⊥ b)", "relative_intensity": 91, "raman_active": false, "kinetic_energy": "O 55%, P 45%", "motion": "stretches P–O antisymmetrically"}, {"frequency_cm-1": 1149, "symmetry": "Bg", "relative_intensity": null, "raman_active": true, "kinetic_energy": "O 57%, P 43%", "motion": "stretches P–O antisymmetrically"}, {"frequency_cm-1": 1203, "symmetry": "Bg", "relative_intensity": null, "raman_active": true, "kinetic_energy": "O 57%, P 43%", "motion": "stretches P–O antisymmetrically"}]}, "structure": {"cell": {"a": 7.501, "b": 7.766, "c": 9.556, "beta": 112.15}, "sites": [["Pb", "2a", 0, 0, 0], ["Co", "2b", 0.5, 0, 0], ["Co", "4e", 0.3146, 0.1252, 0.4728], ["P", "4e", 0.1048, 0.0562, 0.7014], ["P", "4e", 0.3898, 0.7035, 0.1948], ["O", "4e", 0.0974, 0.5177, 0.8072], ["O", "4e", 0.1241, 0.1748, 0.5825], ["O", "4e", 0.1842, 0.6298, 0.1799], ["O", "4e", 0.2313, 0.1172, 0.8625], ["O", "4e", 0.3469, 0.6246, 0.6137], ["O", "4e", 0.4734, 0.5775, 0.1137], ["O", "4e", 0.4989, 0.2104, 0.1349]], "relaxed_in": "r²SCAN+U (U = 2.3 eV on Co)", "starting_structure": "a calculated one from the Materials Project"}, "ground_state": {"method": "r²SCAN+U", "program": "dft", "energy_above_hull_meV_per_atom": 0, "magnetic_order": "antiferromagnetic"}, "notes_on_the_results": {"notes": ["The second strongest line, at 1146 cm⁻¹, is 91% as strong as the strongest, so a small error could make them change places.", "The Born charges, as means over directions and each element's atoms, are 3.37 for Pb, 2.39 for Co, 3.72 for P and −1.82 for O. A line's dipole needn't follow from the mean Born charges, since their principal values run from −3.34 to −1.00 for O."]}, "run_times": {"this_property": ["r²SCAN+U finite-difference Γ-point phonons with their ground state (44 atoms, 3×3×3 k-mesh, spin-polarised): 95 min on 16 vCPUs (AMD EPYC).", "r²SCAN+U single point with Berry-phase polarisation, 42 runs (44 atoms, 3×3×3 k-mesh, spin-polarised): 24 s to 2.4 min each on 16 vCPUs, summing to 51 min.", "r²SCAN+U single point with Berry-phase polarisation, 21 runs (44 atoms, 3×3×3 k-mesh, spin-polarised): 2.2 to 7.1 min each on 4 vCPUs, summing to 81 min.", "r²SCAN+U single point with Berry-phase polarisation, 4 runs (44 atoms, 3×3×3 k-mesh, spin-polarised): 5 to 6 s each on one H100 GPU, summing to 22 s.", "HSE06 single point (44 atoms, 6 k-points, spin-polarised): 21 min on 16 vCPUs (AMD EPYC).", "HSE06 DFPT permittivity and Born charges with their ground state (44 atoms, 6 k-points, further k-points of its own for the field's response, spin-polarised): 10 min on 32 vCPUs (AMD EPYC).", "Together these used 55 vCPU-hours and 22 s of an H100."]}}